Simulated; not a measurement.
{"formula": "NiO2", "space_group": "P6_3/mmc", "property": "electric field gradients and quadrupole couplings", "method": {"name": "r²SCAN+U+rVV10 (U = 2.4 eV on Ni)", "program": "our DFT code", "known_error": "In our tests on 74 crystals, none a known magnet or with a U, 83 quadrupole couplings lay typically 10% from the measured ones, but small ones can be far off, and in four salts with nearly degenerate d orbitals Fe's Mössbauer splittings were mostly 1.6 to 3 times too large."}, "notes": ["The gradients are for atoms at rest. Vzz is the tensor's principal value of largest size. A coupling is the size of eQVzz/h, for the isotope's tabulated quadrupole moment Q (Stone, IAEA, INDC(NDS)-0833, 2021).", "The gradient at Ni is less sure than the known error says. In our repeats of gradients over 0.3 × 10²¹ V/m² that passed our other checks, our DFT code's and VASP's sizes differed by over a quarter at 17 of 48 sites of Ni and 12 of 44 of Ir, against 4% of all others.", "The remaining notes are on the crystal's structure and ground state.", "In a compound of low-spin Fe, Co or Ni without moments, the gap in r²SCAN+U+rVV10 can be too wide as well as too narrow."], "caution": "The crystal's structure or ground state is in some doubt; see the notes after the results.", "values": {"sites": {"Ni": {"Vzz_1e21_V_per_m2": -2.01, "asymmetry": 0.0, "isotope": "61Ni", "quadrupole_coupling_size_MHz": 7.86, "highest_NQR_line_MHz": 3.93}, "O": {"Vzz_1e21_V_per_m2": -3.99, "asymmetry": 0.0, "Vzz_axis": "along c", "isotope": "17O", "quadrupole_coupling_size_MHz": 2.47, "highest_NQR_line_MHz": 0.742}}}, "structure": {"cell": {"a": 2.764, "c": 9.644}, "sites": [["Ni", "2a", 0, 0, 0], ["O", "4f", "1/3", "2/3", 0.0982]], "relaxed_in": "r²SCAN+U+rVV10 (U = 2.4 eV on Ni)", "starting_structure": "a calculated one from the Alexandria database"}, "ground_state": {"method": "r²SCAN+U+rVV10", "program": "our DFT code", "energy_above_hull_meV_per_atom": 174, "magnetic_order": "none"}, "notes_on_the_results": {"notes": ["By Löwdin's projections, O's p orbital along the axis of Vzz holds 1.66 electrons, and the two across it 1.57 each on average. These counts move charge from anions to cations, so they compare only between sites with like neighbours, and to about 0.03 electron. In our tests an imbalance of under 0.2 electron followed the gradient poorly.", "The remaining notes are on the crystal's structure and ground state.", "Another structure of this formula, one from the Materials Project in space group R-3m, lies 18 meV per atom below the crystal."]}, "run_times": {"this_property": ["Our DFT code, r²SCAN+U+rVV10 single point with electric field gradients (6 atoms, 784 k-points): 9 s on 4 vCPUs (Intel Xeon).", "Our DFT code, r²SCAN+U+rVV10 single point (6 atoms, 784 k-points): 10 s on 4 vCPUs (Intel Xeon).", "Together these used 76 vCPU-seconds."]}}